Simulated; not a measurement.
{"formula": "RuSb2", "space_group": "Pnnm", "property": "a U for most anions' p and metals' d shells, and the gap", "method": {"name": "ACBN0, starting from the crystal as relaxed in r²SCAN", "program": "Octopus 16.4; Quantum ESPRESSO 7.5", "run_in": "PBEsol+U by ACBN0", "as_run": ["Octopus calculated a U, less its J, for each shell below, from its own orbitals and occupations by ACBN0, self-consistently in PBEsol, without spin or spin–orbit coupling and with no atom moved."], "by_quantity": ["band gap: PBEsol with ACBN0's U's; with no U on a p shell"], "in_general": "ACBN0 gives most anions' p shells and most metals' filled or filling d shells a U, from their Hartree–Fock energy, self-consistently in PBEsol without spin–orbit coupling. Its orbitals aren't orthogonalised, which can change gaps by 1 eV. A magnet starts from its ground state's order, and its orbitals' states aren't searched. On 67 crystals, four magnetic, our tests missed measured gaps by 0.5 eV on average, and by up to 2.4. Octopus calculates the U's and the bands, and Quantum ESPRESSO checks the gap with the same U's. Our own scripts read the gaps from them."}, "notes": ["Octopus calculated a U, less its J, for each shell below, from its own orbitals and occupations by ACBN0, self-consistently in PBEsol, without spin or spin–orbit coupling and with no atom moved.", "The band edges were sought on the k-mesh, and at the ground state's own edges and nearest valleys.", "No p shell gets a U in this crystal, so a gap between s and p bands stays about as narrow as in plain PBEsol."], "caution": "Some of these results are doubtful; see the notes after them.", "values": {"band_gap_by_ACBN0_in_eV": "0 (with no U on a p shell)", "mean_U_of_the_most_electronegative_anion's_p_shell_by_ACBN0_in_eV": null}, "structure": {"cell": {"a": 5.979, "b": 6.714, "c": 3.214}, "sites": [["Ru", "2a", 0, 0, 0], ["Sb", "4g", 0.1825, 0.3588, 0]], "relaxed_in": "r²SCAN", "starting_structure": "a measured one from the Crystallography Open Database"}, "notes_on_the_results": {"notes": ["Warning: the run was set up for an insulator, so the U's of this metallic state are not settled.", "Hubbard U: Ru 4d 4.64 and Sb 4d 18.09 eV. No other shell gets one. A state counts towards a U by its share on that shell, so the U is smaller, often by half, where the shell's band mixes with another.", "Band gap: those U's give none (Quantum ESPRESSO, which checks it, gives none). In plain PBEsol, on the same structure, there is no gap."], "on_the_method": {"caveats": ["Warning: the run was set up for an insulator, so the U's of this metallic state are not settled."]}}, "run_times": {"this_calculation": ["Octopus, PBEsol ACBN0 self-consistent DFT+U ground state with a second run without U (6 atoms, 48 k-points, 20×36×40 real-space grid): 7.3 min on 16 vCPUs (AMD EPYC)."]}}